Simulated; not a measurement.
{"formula": "Sr3Mg9Zn2", "space_group": "Immm", "property": "electric field gradients and quadrupole couplings", "method": {"name": "r²SCAN", "program": "dft", "known_error": "In our tests on 74 crystals, 83 quadrupole couplings of various elements lay typically 10% from the measured ones, and within 25% four times in five, though small ones can be far off."}, "notes": ["The gradients are for atoms at rest. Vzz is the tensor's principal value of largest size. A coupling is the size of eQVzz/h, for the isotope's tabulated quadrupole moment Q (Stone, IAEA, INDC(NDS)-0833, 2021). A site's number counts its element's sites in the structure's order."], "caution": "Some of these results are doubtful; see the notes after them.", "values": {"sites": {"Sr1": {"Vzz_1e21_V_per_m2": 3.37, "asymmetry": 0.55, "isotope": "87Sr", "quadrupole_coupling_size_MHz": 24.9, "highest_NQR_line_MHz": 4.04}, "Sr2": {"Vzz_1e21_V_per_m2": -1.99, "asymmetry": 0.07, "isotope": "87Sr", "quadrupole_coupling_size_MHz": 14.7, "highest_NQR_line_MHz": 2.44}, "Mg1": {"Vzz_1e21_V_per_m2": 0.91, "asymmetry": 0.04, "isotope": "25Mg", "quadrupole_coupling_size_MHz": 4.4, "highest_NQR_line_MHz": 1.32}, "Mg2": {"Vzz_1e21_V_per_m2": -0.67, "asymmetry": 0.95, "isotope": "25Mg", "quadrupole_coupling_size_MHz": 3.2, "highest_NQR_line_MHz": 0.855}, "Mg3": {"Vzz_1e21_V_per_m2": -0.69, "asymmetry": 0.16, "isotope": "25Mg", "quadrupole_coupling_size_MHz": 3.31, "highest_NQR_line_MHz": 0.988}, "Zn": {"Vzz_1e21_V_per_m2": 3.58, "asymmetry": 0.1, "Vzz_axis": "along b", "isotope": "67Zn", "quadrupole_coupling_size_MHz": 10.6, "highest_NQR_line_MHz": 3.16}}}, "structure": {"cell": {"a": 4.884, "b": 11.095, "c": 14.249}, "sites": [["Sr", "2a", 0, 0, 0], ["Sr", "4i", 0, 0, 0.3163], ["Mg", "2d", 0.5, 0, 0.5], ["Mg", "8l", 0, 0.2796, 0.1102], ["Mg", "8l", 0, 0.3508, 0.3253], ["Zn", "4h", 0, 0.2186, 0.5]], "relaxed_in": "r²SCAN", "starting_structure": "a calculated one from the Alexandria database"}, "ground_state": {"method": "r²SCAN", "program": "dft", "energy_above_hull_meV_per_atom": 83, "magnetic_order": "none"}, "notes_on_the_results": {"notes": ["At Sr1, Sr2, Mg1, Mg2 and Mg3, a coarser mesh of k-points may change the gradient by up to a quarter, or by 0.04 × 10²¹ V/m² where it is small.", "Where the asymmetry is near 1, Vzz's sign and axis say little."]}, "run_times": {"this_property": ["r²SCAN single point with electric field gradients, 2 runs (14 atoms): 10 s (288 k-points) and 31 s (640 k-points) on 16 vCPUs."]}}